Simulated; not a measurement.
{"formula": "Bi3O4F", "space_group": "P2/c", "property": "band gap", "method": {"name": "HSE06, without phonons or spin–orbit coupling, but for the values that name the coupling", "program": "dft", "known_error": "In our tests on 56 compounds of Tl, Pb or Bi, HSE06 without spin–orbit coupling missed the measured gap by 0.5 eV on average, and was usually too wide."}, "notes": ["HSE06's band edges were sought on its k-mesh, at points where the ground state's bands lie at or near their edges, and where its own levels pointed to a narrower gap. So a place that symmetry doesn't fix is usually taken from those bands, and is only rough.", "The change that spin–orbit coupling makes to the gap is from HSE06 made self-consistent with it.", "In our tests on 16 gaps under 4 eV, HSE06 with the coupling was 0.2 eV narrower than measured on average, and it can be 1 eV narrower in an ionic crystal.", "Coordinates of k are in the reciprocal axes of the conventional cell."], "caution": "The crystal's structure or ground state is in some doubt; see the notes after the results.", "structure": {"cell": {"a": 9.195, "b": 5.624, "c": 5.659, "beta": 98.47}, "sites": [["Bi", "2e", 0, 0.2003, 0.25], ["Bi", "4g", 0.3105, 0.2906, 0.8671], ["O", "4g", 0.1305, 0.082, 0.949], ["O", "4g", 0.2134, 0.4336, 0.534], ["F", "2f", 0.5, 0.3896, 0.25]], "relaxed_in": "r²SCAN", "starting_structure": "a calculated one from the Materials Project"}, "values": {"band_gap_eV": 3.35, "gap_type": "indirect", "valence_top_at": "zone-boundary point k = (0.5, 0.5, 0)", "conduction_bottom_at": "zone-boundary point k = (0.5, 0, 0)", "least_direct_gap_eV": 3.6, "least_direct_gap_at": "near k = (0.5, 0.06, 0)", "band_gap_with_spin_orbit_eV": 3.18, "least_direct_gap_with_spin_orbit_eV": 3.43}, "ground_state": {"method": "r²SCAN", "program": "dft", "energy_above_hull_meV_per_atom": 14, "band_gap_eV": 2.73, "band_gap_with_spin_orbit_eV": 2.56, "magnetic_order": "none"}, "notes_on_the_results": {"notes": ["The remaining notes are on the crystal's structure and ground state.", "Learned potentials relaxed some other structures of this formula and put them higher, and DFT didn't calculate them, so one may still be lower."]}, "run_times": {"this_property": ["HSE06 single point with band energies, 2 runs (16 atoms): 15 s (12 k-points, bands at 3 k-points) and 38 s (32 k-points, bands at 2 k-points) on 16 vCPUs (AMD EPYC).", "HSE06+SOC single point with band energies (16 atoms, 12 k-points, bands at 3 k-points): 2.3 min on 16 vCPUs (AMD EPYC).", "Together these used 51 vCPU-minutes."]}}